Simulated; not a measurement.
{"formula": "Ag4BiF10", "space_group": "I4/m", "property": "orbital make-up of the electronic states", "method": {"name": "r²SCAN, with Löwdin's projections of the states", "program": "our DFT code", "known_error": "In our tests on 61 crystals, our DFT code and VASP agreed within 0.05 eV on a centre and 1 point on a share nine times in ten, but another choice of orbitals often changes a share by 10 to 60% of itself, and typically moves a centre by 0.1 eV, or by 0.3 for an early metal's d and 0.7 for a metal's p."}, "notes": ["Our DFT code projects the states on free atoms' orbitals, made orthogonal by Löwdin's method, and our own script averages over energy, so counts and shares are approximate.", "A shell's centre is the mean energy of the middle 80% of its filled states, over all its element's atoms, and its marks are the means around their 10% and 90% points. Its count includes its share of the bonds, so a formally empty shell has one too.", "What a shell has below the lowest energy that is counted, as in the 2s bands of N, O and F, is left out, so its count can be short.", "Energies are from the Fermi level, and states are counted down to −12 eV, or −17 for Bi 6s. A shell may have gaps between its marks, so its centre is a mean and needn't be a level. Weight in a distant band can pull a mark far out, and the centre too.", "Densities of states are of both spins, and are converged to about 5%, except beside narrow peaks and in dips. Those at the Fermi level are averaged over about 0.1 eV, so beside a steep edge they take in its tail.", "The rest of the states lies in shells that aren't named, such as most elements' outer s, or in no orbital, as between the atoms. Most metals' empty p shells aren't projected on, so their neighbours' counts and shares take in part of that weight.", "These states are calculated without spin–orbit coupling, which would split Bi 6p.", "The remaining notes are on the crystal's structure and ground state.", "Without a U, r²SCAN can turn an insulating oxide or halide with moments into a metal.", "r²SCAN can give a metal moments that are too large, or that the real one lacks, and can choose the wrong order."], "values": {"filled_shells": {"Ag 4d": {"electrons_per_atom": 9.5, "centre_eV": -1.97, "lower_mark_eV": -4.4, "upper_mark_eV": -0.6}, "Bi 6s": {"electrons_per_atom": 1.9, "centre_eV": -7.37, "lower_mark_eV": -9.3, "upper_mark_eV": -0.5}, "Bi 6p": {"electrons_per_atom": 0.9, "centre_eV": -4.48, "lower_mark_eV": -5.3, "upper_mark_eV": -2.1}, "F 2p": {"electrons_per_atom": 5.6, "centre_eV": -3.4, "lower_mark_eV": -5.0, "upper_mark_eV": -1.0}}, "states_at_the_fermi_level_per_eV_per_atom": 0.23, "mean_states_per_eV_per_atom_in_ranges_from_the_fermi_level": {"−1.5 to 0 eV": 0.96, "−0.3 to 0 eV": 0.4, "0 to 0.3 eV": 0.3, "0 to 1.5 eV": 0.13}, "shares_at_the_fermi_level_percent": {"Ag 4d": 64, "F 2p": 34, "the rest": 2}, "states_at_the_fermi_level_per_eV_per_atom_of_its_element": {"Ag 4d": 0.54, "Bi 6s": 0.015, "Bi 6p": 0.011, "F 2p": 0.11}}, "structure": {"cell": {"a": 8.682, "c": 5.5}, "sites": [["Ag", "8h", 0.1967, 0.4066, 0], ["Bi", "2a", 0, 0, 0], ["F", "4d", 0, 0.5, 0.25], ["F", "16i", 0.1193, 0.1808, 0.2524]], "relaxed_in": "r²SCAN", "starting_structure": "a calculated one from the Alexandria database"}, "ground_state": {"method": "r²SCAN", "program": "our DFT code", "energy_above_hull_meV_per_atom": 66, "magnetic_order": "ferromagnetic"}, "notes_on_the_results": {"notes": ["Within 1.5 eV of the Fermi level the density of states, per eV and atom and averaged over about 0.1 eV, is highest (1.51) at −0.65 eV. It stays above half of that from −1.38 to −0.33 eV. Within 1.5 eV of the Fermi level it is lowest (0.000) at the upper end of that range."]}, "run_times": {"this_property": ["Our DFT code, r²SCAN single point with density of states (15 atoms, 8×8×8 k-mesh, 14×14×14 k-mesh for the density of states, spin-polarised): 2.1 min on 16 vCPUs (Intel Xeon)."]}}